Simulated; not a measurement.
{"formula": "Ce4Si2O7S3", "space_group": "I4_1/amd", "property": "relaxed structure and formation energy", "method": {"name": "r²SCAN", "program": "dft", "known_error": "On oxides and halides in our tests, it missed measured formation enthalpies by 0.07 eV per atom and volumes by 1% on average. Its competing phases and elements may have used any of our builds. Put on one zero, their energies agreed within 0.13 meV per atom in nine of ten, but about one magnetic run in fifty ended in another state."}, "notes": ["A learned potential took the relaxation's first steps, and DFT finished it. No distortion of lower symmetry was looked for, except any that an order of spins or orbitals brings, so the crystal may be unstable against one.", "The hull is built from a list of measured and predicted phases of these elements, in the same method. Most of those were relaxed by a learned potential and then loosely by DFT, which in a few left the potential's cell as it was.", "A label such as Ce1 counts that element's sites, in the structure's order.", "Our list of phases has no other structure of this formula, so none was compared.", "r²SCAN leaves the 4f electron of trivalent Ce at the Fermi level, which can make an insulator a metal. A partly filled 4f shell has several states in r²SCAN, and a calculation can end in one that is up to 0.1 eV per atom above the lowest.", "Beside the open 4f shell of trivalent Ce, Eu or Yb, the gap in r²SCAN usually opens at the 4f levels, and was 4 to 8 times too narrow in our tests on five oxides.", "r²SCAN can choose the wrong magnetic order, or give one to a crystal that really has none.", "The moment on Ce is the spin alone, without the orbital moment, which opposes the spin and is usually larger."], "caution": "Some of these results are doubtful; see the notes after them.", "structure": {"origin_choice": 2, "cell": {"a": 12.065, "c": 14.293}, "sites": [["Ce", "16g", 0.171, 0.421, 0.875], ["Ce", "16h", 0, 0.0127, 0.3419], ["Si", "16h", 0, 0.1266, 0.0971], ["O", "8e", 0, 0.25, 0.1446], ["O", "16h", 0, 0.025, 0.1738], ["O", "32i", 0.1173, 0.1104, 0.043], ["S", "4a", 0, 0.75, 0.125], ["S", "4b", 0, 0.25, 0.375], ["S", "16f", 0.3508, 0, 0]], "relaxed_in": "r²SCAN", "before_relaxation": {"source": "a measured one from the Crystallography Open Database", "space_group": "I4_1/amd", "origin_choice": 2, "cell": {"a": 12.054, "c": 14.235}, "sites": [["Ce", "16g", 0.1751, 0.4251, 0.875], ["Ce", "16h", 0, 0.0137, 0.3406], ["Si", "16h", 0, 0.1272, 0.0959], ["O", "8e", 0, 0.25, 0.1426], ["O", "16h", 0, 0.025, 0.1715], ["O", "32i", 0.1154, 0.1133, 0.0402], ["S", "4a", 0, 0.75, 0.125], ["S", "4b", 0, 0.25, 0.375], ["S", "16f", 0.3512, 0, 0]]}}, "values": {"formation_energy_eV_per_atom": -3.153, "energy_above_hull_meV_per_atom": 0, "cohesive_energy_eV_per_atom": 6.53, "band_gap_eV": 0.59, "gap_is_direct": true, "least_direct_gap_eV": 0.59, "density_g_per_cm3": 5.27, "volume_Å3_per_atom": 16.25, "magnetic_order": "antiferromagnetic", "kind_of_order_is_decided_in_this_method": false, "net_moment_μB_per_formula_unit": 0.0, "dimensions_of_bonding": 3, "is_polar": false, "nearest_neighbours_Å": {"Si–O": 1.62, "Ce–O": 2.41, "Ce–S": 2.89}, "neighbours": {"Ce1": "6 O (2 at 2.51, 2 at 2.52 and 2 at 2.65 Å) and 3 S (1 at 2.92 and 2 at 2.97 Å)", "Ce2": "3 O (1 at 2.41 and 2 at 2.53 Å) and 5 S (2 at 2.89, 1 at 2.90 and 2 at 3.46 Å) [1 more O at 3.26 Å]", "Si": "4 O (2 at 1.62 and 2 at 1.64 Å) [SiO₄ tetrahedron, angles 103 to 121°]", "O1": "2 Si at 1.64 Å (131° apart)", "O2 and O3": "1 Si at 1.62 to 1.64 Å and 3 Ce at 2.41 to 2.65 Å", "S1 and S2": "4 Ce at 2.90 to 2.92 Å", "S3": "6 Ce (2 at 2.89, 2 at 2.97 and 2 at 3.46 Å)"}, "shortest_distances_of_other_pairs_Å": {"Si–Si": 2.98, "Ce–Si": 3.25, "Ce–Ce": 3.88}, "lowest_mixture_of_other_formulas": [{"formula": "Ce2Si2O7", "space_group": "P4_1", "share_of_atoms": 0.688, "formation_energy_eV_per_atom": -3.443}, {"formula": "Ce2S3", "space_group": "Pnma", "share_of_atoms": 0.312, "formation_energy_eV_per_atom": -2.422, "structure_is_from": "the Materials Project"}], "energy_above_that_mixture_meV_per_atom": -28}, "measured": ["Measured at 298 K: a = 12.054 Å and c = 14.235 Å (Zeitschrift für Kristallographie - New Crystal Structures 217, 175, 2002; COD 8100657). The relaxed volume is 0.6% larger. In the measured cell, the relaxed fractional coordinates put every atom within 0.07 Å of its measured place.", "Measured: volume 16.16 Å³/atom (298 K, diffraction)."], "notes_on_the_results": {"notes": ["Through its 6 O and 3 S, Ce1 shares faces with 6 Ce, edges with 2 Ce and 2 Si, and corners with 3 Ce and 2 Si. Through its 3 O and 5 S, Ce2 shares faces with 6 Ce, an edge with 1 Ce, and corners with 9 Ce and 3 Si. Through its 4 O, Si shares edges with 2 Ce, and corners with 5 Ce and 1 Si (Si–O–Si 131°).", "The formation energy is relative to fcc Ce, diamond Si, O₂ molecules and orthorhombic S₈.", "The relaxed crystal is itself among the listed phases, one from the Materials Project, and the Materials Project or the COD lists a sample in its space group.", "The magnetic order is undecided, since the lowest states are too close to rank with confidence.", "The gap depends on the order: in r²SCAN and on the same k-points, another state, with a net moment of 2.0 μB per formula unit, has a gap that is 0.07 eV narrower.", "The magnetic order is in doubt, since the runs that ranked the orders may have filled the orbitals differently.", "In its magnetic order, a distortion shifts atoms by up to 0.06 Å, which is averaged out in the structure that is given.", "The band gap is direct, at Γ. The valence bands are as high at the zone-boundary point k = (0.5, 0.5, 0), to within 0.01 eV. Here k is in the reciprocal axes of the conventional cell."]}, "run_times": {"relaxation_and_ground_state": ["The learned potential PET-MAD, first guess at the structure, which DFT may not use (64 atoms): 13 s on 4 vCPUs (AMD EPYC).", "r²SCAN single point, 66 runs (64 atoms, spin-polarised): from 2.5 min to 48 min (both of those: 16 k-points, light settings) on 16 vCPUs (AMD EPYC), summing to 24 h.", "r²SCAN single point, 2 runs (spin-polarised): 5.6 min (64 atoms, 4×4×4 k-mesh) and 5.3 h (128 atoms, 16 k-points, light settings) on 32 vCPUs.", "r²SCAN relaxation, 3 runs (64 atoms, spin-polarised): from 7.0 min (16 k-points, 2 steps) to 35 min (16 k-points, 4 steps) on 16 vCPUs (AMD EPYC), summing to 58 min.", "r²SCAN relaxation, 4 runs (64 atoms, spin-polarised): from 30 min (16 k-points, 9 steps) to 1.7 h (45 k-points, 8 steps) on 32 vCPUs, summing to 4.1 h.", "r²SCAN single point, 17 runs (64 atoms): from 12 s (16 k-points, light settings) to 2.8 min (16 k-points, spin-polarised, light settings) on 16 vCPUs, summing to 30 min.", "r²SCAN single point, with its SCF unconverged, 6 runs (16 k-points, spin-polarised, light settings): from 6.1 min (64 atoms) to 2.0 h (128 atoms) on 16 vCPUs (AMD EPYC), summing to 3.7 h.", "r²SCAN single point, out of memory (128 atoms, 16 k-points, spin-polarised, light settings): 4 s on 32 vCPUs (Intel Xeon).", "r²SCAN relaxation (64 atoms, 16 k-points, spin-polarised, 5 steps): 2.6 min on 16 vCPUs (AMD EPYC).", "r²SCAN relaxation, with its SCF unconverged, 5 runs (64 atoms, spin-polarised): from 5.7 min to 9.4 min (both of those: 16 k-points) on 16 vCPUs, summing to 39 min.", "r²SCAN single point with band energies, 2 runs (64 atoms, 45 k-points, spin-polarised): 4.1 min (bands at 121 k-points) and 4.4 min (bands at 29 k-points) on 16 vCPUs (AMD EPYC).", "Together these used 778 vCPU-hours."]}}